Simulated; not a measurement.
{"formula": "AmCdBi2", "space_group": "I4/mmm", "property": "Bader charges", "method": {"name": "r²SCAN+rVV10, with Bader's analysis of the density", "program": "our DFT code", "known_error": "In our tests on over 100 crystals, our DFT code's and VASP's mean charges of an element differed by 0.01 e in the median, and by about 0.3 e at most, in perchlorates, where our DFT code's match a calculation with all the electrons."}, "notes": ["Sites are numbered by element in the order of the structure's list, and are given only where an element's atoms differ by 0.05 e or more.", "A Bader charge is not an oxidation state: in a salt it's usually smaller, and in an alloy it also counts how the atoms share the space.", "Our own script averages the atoms' charges, and gives any maximum of the density on a bond between two like atoms of a non-metal or metalloid to those atoms.", "Electrons between the atoms, as in an electride, count as an atom's unless the density has a maximum there.", "The values leave out spin–orbit coupling.", "The remaining notes are on the crystal's structure and ground state.", "One compound that might be among its lowest competing phases, Am₂₁Cd₄Bi₁₈ (structure by analogy, space group C2/m, with 86 atoms in its primitive cell), went uncalculated, so the energy above the hull may be too low.", "Rough estimates, from structures that learned potentials relaxed, put some other structures of this formula higher, and DFT didn't calculate them.", "Nearly all the compounds of Am from which the hull is built are copies of like elements' compounds, so a missing competing phase is likelier than usual.", "A partly filled 5f shell has several states in r²SCAN, and a calculation can end in one that is up to 0.1 eV per atom above the lowest, with another gap and another ranking of the magnetic orders. In our tests, r²SCAN's volumes for metals with moments on americium ran from 4 to 15% too large. In our tests against measurement, r²SCAN bound trivalent americium too weakly, by about 0.8 eV for each Am atom, and tetravalent by 0.4. So it can make americium divalent where it really isn't.", "The ground state's moments on americium are the spins alone, without the orbital moments that spin–orbit coupling brings. In trivalent americium, the usual kind, the orbital moment cancels the spin, so americium may really have no moment.", "DFT can miss strong correlation in the 5f bands of americium, so the real states at the Fermi level may be quite different.", "r²SCAN+rVV10 can give a metal moments that are too large, or that the real one lacks, and can choose the wrong order."], "structure": {"cell": {"a": 4.615, "c": 21.306}, "sites": [["Am", "4e", 0, 0, 0.1168], ["Cd", "4d", 0, 0.5, 0.25], ["Bi", "4c", 0, 0.5, 0], ["Bi", "4e", 0, 0, 0.3457]], "relaxed_in": "r²SCAN+rVV10", "starting_structure": "a calculated one, made by putting other elements into a structure from the Materials Project or the Crystallography Open Database, with its cell estimated from like compounds, by learned potentials and a fit to DFT's volumes"}, "values": {"mean_charges_e": {"Am": 1.14, "Cd": 0.03, "Bi": -0.59}, "charges_of_unlike_sites_e": {"Bi1": -0.51, "Bi2": -0.66}, "mean_basin_volumes_Å3": {"Am": 24.1, "Cd": 23.0, "Bi": 33.2}}, "ground_state": {"method": "r²SCAN+rVV10", "program": "our DFT code", "energy_above_hull_meV_per_atom": 0, "magnetic_order": "antiferromagnetic"}, "run_times": {"this_property": ["Our DFT code, r²SCAN+rVV10 single point with Bader charges (16 atoms, 256 k-points, spin-polarised): 85 s on 16 vCPUs (Intel Xeon)."]}}